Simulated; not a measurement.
{"formula": "ZrMoO4", "space_group": "C2/m", "property": "lattice thermal conductivity", "of": {"temperature_K": 300}, "method": {"name": "the phonons' Boltzmann equation with three-phonon, four-phonon and isotope scattering but none by spins, and wave-like tunnelling between branches, on forces from r²SCAN+U", "program": "The DFT code, phono3py 4.13 and FourPhonon 1.3, with our own scripts for the force constants", "known_error": "In our test of r²SCAN near 300 K on 44 crystals that are bonded in three dimensions, it lay typically 13% above single crystals' measured values and 50% above polycrystals', and one in ten was off by a factor of 2. None of those was a metal or a magnet, or held hydrogen."}, "notes": ["The conductivity is a mean over directions, for the perfect lattice as it is at 0 K, whether or not that survives to this temperature.", "The force constants were fitted to the forces in 118 randomly displaced supercells, with Born charges found by perturbation theory with PBEsol+U, on the crystal as relaxed in that, with a U of 4.38 eV on Mo.", "The strongest bonds set the cubic forces' share, which says little of a loosely held atom.", "The carriers' medians are weighted by the heat that each mode carries, and that of the free path needn't be the product of the other two. These medians follow whichever modes still carry the heat, so more scattering can raise them.", "Branches are counted from the lowest at each wavevector.", "The phonons' mesh has 2,142 wavevectors, and a listed mode's share of the heat is that of all its equivalent wavevectors together. The modes nearest Γ also stand for the longer waves that the mesh misses, so their shares, and those of the lowest frequencies, depend on the mesh.", "Tunnelling between branches is in the conductivity, and is left out of the shares of the heat and of the medians.", "The grains' walls are taken to scatter every phonon. The values by axis within one grain include tunnelling.", "The crystal is taken as perfectly ordered, and any mixing of its elements on one kind of site, as in a solid solution, would usually lower the conductivity, and greatly if their masses differ widely.", "An element's sites are numbered in the order in which the structure lists them.", "The heat capacity and the diffusivity too are the vibrations' alone.", "Wavevectors q are in the reciprocal axes of the conventional cell.", "The remaining notes are on the crystal's structure and ground state.", "The gap in r²SCAN+U may be too narrow, but a U on Mo or W can also open a gap in a crystal that is really a metal.", "r²SCAN+U can choose the wrong magnetic order, or give one to a crystal that really has none.", "With a U, an order of the d orbitals can distort a crystal far more than it really does."], "caution": "The crystal's structure or ground state is in some doubt; see the notes after the results.", "values": {"conductivity_W_per_m_K": 20, "conductivity_by_axis_W_per_m_K": {"a": 16, "b": 17, "c": 28}, "principal_conductivities_W_per_m_K": [16, 17, 28], "isotopically_pure_conductivity_W_per_m_K": 21, "conductivity_in_100_nm_grains_W_per_m_K": 13, "conductivity_by_axis_within_one_100_nm_grain_W_per_m_K": {"a": 9.9, "b": 10, "c": 18}, "frequency_below_which_heat_is_carried_in_100_nm_grains_cm-1": {"50%": 126, "90%": 284}, "percent_of_heat_by_the_lowest_three_branches_in_100_nm_grains": 65, "lattice_thermal_diffusivity_mm2_per_s": 7.9, "isochoric_heat_capacity_MJ_per_m3_K": 2.59, "heat_carriers": {"median_free_path_nm": 37, "median_speed_km_per_s": 3.9, "median_lifetime_ps": 8.0, "percent_of_heat_capacity_that_carries_half_the_heat": 1.9}, "frequency_below_which_heat_is_carried_cm-1": {"50%": 93, "90%": 242}, "percent_of_heat_by_frequency_cm-1": {"0 to 50": 21, "50 to 100": 31, "100 to 150": 21, "150 to 200": 11, "200 to 250": 6, "250 to 300": 4, "over 300": 5}, "percent_of_heat_by_branch": {"1": 31, "2": 27, "3": 19, "4": 7, "5": 4, "6": 3, "7 to 18": 9}, "modes_that_carry_the_most_heat": [{"branch": 3, "at": "q = (0, 0, 1/17)", "equivalent_wavevectors": 2, "frequency_cm-1": 57, "speed_km_per_s": 9.3, "lifetime_ps": 55, "percent_of_heat": 2.2}, {"branch": 2, "at": "q = (0, 1/9, 0)", "equivalent_wavevectors": 2, "frequency_cm-1": 23, "speed_km_per_s": 4.0, "lifetime_ps": 290, "percent_of_heat": 1.9}, {"branch": 1, "at": "q = (0, 0, 1/17)", "equivalent_wavevectors": 2, "frequency_cm-1": 23, "speed_km_per_s": 3.9, "lifetime_ps": 250, "percent_of_heat": 1.8}, {"branch": 2, "at": "q = (1/7, 0, 0)", "equivalent_wavevectors": 2, "frequency_cm-1": 27, "speed_km_per_s": 3.7, "lifetime_ps": 220, "percent_of_heat": 1.7}, {"branch": 2, "at": "q = (0, 0, 1/17)", "equivalent_wavevectors": 2, "frequency_cm-1": 24, "speed_km_per_s": 4.0, "lifetime_ps": 220, "percent_of_heat": 1.6}, {"branch": 1, "at": "q = (0, 1/9, 1/17)", "equivalent_wavevectors": 4, "frequency_cm-1": 27, "speed_km_per_s": 3.5, "lifetime_ps": 170, "percent_of_heat": 1.6}, {"branch": 1, "at": "q = (1/7, 1/9, 0)", "equivalent_wavevectors": 4, "frequency_cm-1": 35, "speed_km_per_s": 3.8, "lifetime_ps": 120, "percent_of_heat": 1.6}, {"branch": 1, "at": "q = (0, 1/9, 0)", "equivalent_wavevectors": 2, "frequency_cm-1": 14, "speed_km_per_s": 2.5, "lifetime_ps": 560, "percent_of_heat": 1.4}], "heat_capacity_weighted_anharmonic_linewidth_percent_of_frequency": 1.7, "cubic_forces_at_classical_thermal_displacements_percent_of_harmonic": 14, "four_phonon_percent_of_heat_carrying_phonons_scattering": 5, "tunnelling_percent_of_conductivity": 2}, "structure": {"cell": {"a": 6.772, "b": 6.723, "c": 3.236, "beta": 91.34}, "sites": [["Zr", "2a", 0, 0, 0], ["Mo", "2d", 0, 0.5, 0.5], ["O", "4h", 0, 0.1984, 0.5], ["O", "4i", 0.3116, 0, 0.0122]], "relaxed_in": "r²SCAN+U (U = 2.7 eV on Mo)", "starting_structure": "a calculated one from the Alexandria database"}, "ground_state": {"method": "r²SCAN+U", "program": "dft", "energy_above_hull_meV_per_atom": 67, "magnetic_order": "antiferromagnetic"}, "notes_on_the_results": {"notes": ["The direction of the lowest principal value lies 11° from a.", "The forces are those of the antiferromagnetic state that was calculated, at 0 K. Its spins or orbitals then have less symmetry than the crystal, so the fit averages the force constants over their domains, and misses the harmonic forces by 1.9%. Heat that the spins carry is left out, and so is their scattering of phonons. That scattering would lower the lattice's part, above all where the spins are disordered. In our test at 300 K, MnF₂, MnO and MnTe, and NiO and Fe₂O₃ with a U, came out at 0.7 to 1.4 times their measured conductivities, but Cr₂O₃ at 3.4 times.", "The conductivity would be 5% higher without four-phonon scattering, and 1% lower in the relaxation-time approximation.", "Our own correction for the longest sound waves, which phono3py's mesh samples poorly, gives 10% of the conductivity.", "By the fitted force constants, the lowest optical mode at Γ is 127 cm⁻¹, with 100% of its kinetic energy on O (51% on O1 and 49% on O2); and the lowest mode of the waves that double the cell, at q = (1, 0, 1/2), is 30 cm⁻¹, moving the atoms mostly along b, with 70% of its kinetic energy on Zr and 30% on O (16% on O2 and 14% on O1). Under 40 cm⁻¹ the fit can be off by tens of cm⁻¹, and can hide a weak instability. A mode can be low because its atoms are heavy, so these shares needn't show which atom is held most loosely.", "A separate calculation of its harmonic spectrum, by frozen waves, found no imaginary mode at its own wavevectors.", "The remaining notes are on the crystal's structure and ground state.", "The crystal's relaxation began in space group Cmmm with 6 atoms in the primitive cell, and didn't keep that symmetry.", "A U works against bonds between atoms of Mo or W, and favours moments in their place. In this crystal, atoms of Mo or W have moments, and their polyhedra share edges or faces. Not all such neighbours really bond. But if these do, their moments, their couplings and the gap may be false, and a form with shorter bonds may be more stable. An oxide may also seem much more stable than it is: of 36 with such moments, the U lowered the energy above the hull in 28, and by over 100 meV per atom in 11."]}, "run_times": {"this_property": ["Drawing of randomly displaced supercells: 2 s on 4 vCPUs (Intel Xeon).", "r²SCAN+U single point, 122 runs (spin-polarised): from 15 s (48 atoms, 10 k-points) to 95 s (60 atoms, 3×3×3 k-mesh) on 16 vCPUs, summing to 57 min.", "PBEsol+U single point, 4 runs (12 atoms, spin-polarised): from 8 s (32 k-points, light settings) to 16 s (70 k-points) on 4 vCPUs (AMD EPYC), summing to 47 s.", "PBEsol+U search for the lowest filling of the orbitals, 2 runs (12 atoms, 18 k-points, spin-polarised, light settings): 3 to 17 s each on 4 vCPUs (AMD EPYC).", "PBEsol+U relaxation, 2 runs (12 atoms, spin-polarised): 18 s (70 k-points, 9 steps) and 18 s (252 k-points, 2 steps) on 16 vCPUs (AMD EPYC).", "PBEsol+U single point with band energies, 4 runs (12 atoms, 252 k-points, spin-polarised): from 10 s (bands at 15 k-points) to 19 s (bands at 45 k-points) on 16 vCPUs (AMD EPYC), summing to 61 s.", "PBEsol+U DFPT permittivity and Born charges with their ground state (12 atoms, 96 k-points, further k-points of its own for the field's response, spin-polarised): 61 s on 16 vCPUs (AMD EPYC).", "phono3py and FourPhonon, phonon Boltzmann transport with three-phonon scattering and randomly sampled four-phonon processes, after a fit of force constants to given forces (6 atoms, 2,142 three-phonon q-points): 9.1 min on 16 vCPUs (AMD EPYC).", "Together these used 18 vCPU-hours."]}}